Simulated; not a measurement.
{"formula": "CaScGa2", "space_group": "P4/mmm", "property": "relaxed structure and formation energy", "method": {"name": "r²SCAN", "program": "dft", "known_error": "On alloys and other crystals with few anions or none in our tests, it missed measured formation enthalpies by 0.05 eV per atom and volumes by 1.5% on average. Its competing phases and elements may have used any of our builds. Put on one zero, their energies agreed within 0.13 meV per atom in nine of ten, but about one magnetic run in fifty ended in another state."}, "notes": ["A learned potential took the relaxation's first steps, and DFT finished it. No distortion of lower symmetry was looked for, except any that an order of spins or orbitals brings, so the crystal may be unstable against one.", "The hull is built from a list of measured and predicted phases of these elements, in the same method. Most of those were relaxed by a learned potential and then loosely by DFT, which in a few left the potential's cell as it was.", "In our tests the cohesive energies of 22 transition metals missed by 0.4 eV per atom on average, and a compound carries its elements' errors in proportion.", "The states at the Fermi level are averaged over about 0.1 eV.", "The formation energy is relative to fcc Ca, hcp Sc (ferromagnetic in r²SCAN, unlike the real metal; the moments lower that metal by about 40 meV per Sc atom) and α-Ga.", "Our list of phases has no other structure of this formula, so none was compared."], "values": {"formation_energy_eV_per_atom": -0.557, "energy_above_hull_meV_per_atom": 52, "cohesive_energy_eV_per_atom": 3.5, "band_gap_eV": 0.0, "states_at_fermi_level_per_eV_per_atom": 0.48, "unenhanced_sommerfeld_coefficient_mJ_per_K2_per_mol_of_atoms": 1.13, "density_g_per_cm3": 4.39, "volume_Å3_per_atom": 21.25, "magnetic_order": "none", "dimensions_of_bonding": 3, "is_polar": false, "nearest_neighbours_Å": {"Sc–Ga": 2.9, "Ca–Ga": 3.16}, "neighbours": {"Ca": "8 Ga at 3.16 Å, 2 Sc at 3.48 Å and 4 Ca at 3.50 Å", "Sc": "8 Ga at 2.90 Å, 2 Ca at 3.48 Å and 4 Sc at 3.50 Å", "Ga": "4 Sc at 2.90 Å, 1 Ga at 3.02 Å and 4 Ca at 3.16 Å"}, "lowest_mixture_of_other_formulas": [{"formula": "CaGa", "space_group": "Cmcm", "share_of_atoms": 0.5, "formation_energy_eV_per_atom": -0.534, "structure_is_from": "the Materials Project"}, {"formula": "ScGa", "space_group": "Cmcm", "share_of_atoms": 0.5, "formation_energy_eV_per_atom": -0.683, "structure_is_from": "the Materials Project"}], "energy_above_that_mixture_meV_per_atom": 52}, "structure": {"cell": {"a": 3.497, "c": 6.952}, "sites": [["Ca", "1a", 0, 0, 0], ["Sc", "1b", 0, 0, 0.5], ["Ga", "2h", 0.5, 0.5, 0.283]], "relaxed_in": "r²SCAN", "before_relaxation": {"source": "a calculated one from the Alexandria database", "space_group": "P4/mmm", "cell": {"a": 3.492, "c": 7.086}, "sites": [["Ca", "1a", 0, 0, 0], ["Sc", "1b", 0, 0, 0.5], ["Ga", "2h", 0.5, 0.5, 0.2792]]}}, "notes_on_the_results": {"notes": ["No lower state came from starting with parallel or opposed spins."]}, "run_times": {"relaxation_and_ground_state": ["The learned potential PET-MAD, first guess at the structure, which DFT may not use (4 atoms): 18 s on 4 vCPUs (AMD EPYC).", "r²SCAN single point, 10 runs: from 6 s (4 atoms, 384 k-points, light settings) to 11 s (8 atoms, 192 k-points, spin-polarised, light settings) on 4 vCPUs (AMD EPYC), summing to 80 s.", "r²SCAN relaxation (4 atoms, 432 k-points, 7 steps): 12 s on 4 vCPUs (AMD EPYC).", "r²SCAN relaxation (4 atoms, 2,560 k-points, 5 steps): 11 s on 16 vCPUs (AMD EPYC).", "r²SCAN single point with band energies (4 atoms, 512 k-points, bands at 242 k-points): 12 s on 4 vCPUs (AMD EPYC).", "Together these used 11 vCPU-minutes."]}}